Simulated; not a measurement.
{"series": "A free film of antipolar orthorhombic (Pbca) Hf0.5Zr0.5O2 with (001) faces, 6 layers of cations thick, bare", "what_changes": "the strain", "about": "These values are gathered from the members' own records, and the series may have further members that aren't given here. A pair of members is compared in the methods that have both. The methods disagree on it if two put it in opposite orders, each by more than any stated margin, and it's otherwise too close to tell if one is within that margin. Signs are counted likewise. A percentage is null where the mean size is within the margin. Agreement between methods doesn't show that they're right.", "quantities": [{"quantity": "the mean surface energy of its two faces, in J/m²", "methods_and_checks": ["Single points, in VASP unless another code is named, on r²SCAN+rVV10 structures that the learned potential PET-MAD searched, at 0 K with static nuclei. One-shot HSE06 is HSE06's energy and levels on r²SCAN+rVV10's orbitals, without self-consistency. r²SCAN+rVV10's bare surface energies, as means over Wulff shapes, against 17 measured on oxides, nearly all by calorimetry on powders: 28% off on average (our mark is 25%), and 7 are too large in size; the changes between them are 79% off (mark 50%), and 37 of 49 go the right way. This missed our marks. The measurements disagree too: monoclinic ZrO2 has 3.45 J/m² by its heat of solution (Radha et al., 2009), and 1.93 by that of adsorbing water (Drazin and Castro, 2015). r²SCAN+rVV10's shifts of the outer atoms, against 18 from diffraction on TiO2, Al2O3, MgO and ZnO: 64% off on average (our mark is 40%), and 12 are too large in size; 16 of 18 have the right sign. This missed our marks. A search with twice the effort, from another seed, found a lower form, by over 0.02 J/m², in 0 of 40 bare films that keep their phase. The largest gain was 0.00 J/m², or 0% of their mean surface energy. The records give the forms so found, but a film with no such start may have missed as much."], "members": [{"member": "at -3% biaxial strain", "note": "A film that we count as having left this phase is 0.13 J/m² lower in r²SCAN+rVV10. Any faces with which it leaves its phase are passed over, so its faces needn't be those that it has at other thicknesses.", "r²SCAN+rVV10": 2.124, "r²SCAN": 1.86, "PBEsol": 1.761, "LDA": 2.035, "one-shot HSE06": 1.749}, {"member": "at -1.5% biaxial strain", "note": "A film that we count as having left this phase is 0.16 J/m² lower in r²SCAN+rVV10. Any faces with which it leaves its phase are passed over, so its faces needn't be those that it has at other thicknesses. It was cut through a plane of cations, which left at least one face grooved or stepped, with its outer plane only partly filled. Its layers here are equal groups of cations in order of their heights as cut, and one may span two planes.", "r²SCAN+rVV10": 2.134, "r²SCAN": 1.851, "PBEsol": 1.703, "LDA": 1.964, "one-shot HSE06": 1.703}, {"member": "at its crystal's own lattice", "note": "A film that we count as having left this phase is 0.16 J/m² lower in r²SCAN+rVV10. Any faces with which it leaves its phase are passed over, so its faces needn't be those that it has at other thicknesses. It was cut through a plane of cations, which left at least one face grooved or stepped, with its outer plane only partly filled. Its layers here are equal groups of cations in order of their heights as cut, and one may span two planes.", "r²SCAN+rVV10": 2.084, "r²SCAN": 1.81, "PBEsol": 1.662, "LDA": 1.907, "one-shot HSE06": 1.656}, {"member": "at +1.5% biaxial strain", "note": "A film that we count as having left this phase is 0.17 J/m² lower in r²SCAN+rVV10. Any faces with which it leaves its phase are passed over, so its faces needn't be those that it has at other thicknesses. It was cut through a plane of cations, which left at least one face grooved or stepped, with its outer plane only partly filled. Its layers here are equal groups of cations in order of their heights as cut, and one may span two planes.", "r²SCAN+rVV10": 2.014, "r²SCAN": 1.749, "PBEsol": 1.604, "LDA": 1.835, "one-shot HSE06": 1.601}, {"member": "at +3% biaxial strain", "note": "A film that we count as having left this phase is 0.21 J/m² lower in r²SCAN+rVV10. Any faces with which it leaves its phase are passed over, so its faces needn't be those that it has at other thicknesses. It was cut through a plane of cations, which left at least one face grooved or stepped, with its outer plane only partly filled. Its layers here are equal groups of cations in order of their heights as cut, and one may span two planes.", "r²SCAN+rVV10": 1.929, "r²SCAN": 1.672, "PBEsol": 1.531, "LDA": 1.749, "one-shot HSE06": 1.525}, {"member": "with its lattice free", "note": "It was cut through a plane of cations, which left at least one face grooved or stepped, with its outer plane only partly filled. Its layers here are equal groups of cations in order of their heights as cut, and one may span two planes. It isn't the lowest form, as even at the crystal's own lattice a film that we count as having left this phase lies 0.15 J/m² lower in r²SCAN+rVV10.", "r²SCAN+rVV10": 2.074, "r²SCAN": 1.802, "PBEsol": 1.655, "LDA": 1.899, "one-shot HSE06": 1.656}], "agreement": {"margin": 0.02, "all methods": {"on_each_member's_sign": {"agree": 6, "disagree": 0}, "on_each_pair's_order": {"agree": 13, "disagree": 0, "too_close_to_tell": 2}}, "r²SCAN against r²SCAN+rVV10": {"on_each_member's_sign": {"agree": 6, "disagree": 0}, "on_each_pair's_order": {"agree": 13, "disagree": 0, "too_close_to_tell": 2}, "mean_difference": -0.269, "mean_absolute_difference_as_percent_of_the_mean_size": 13.1, "mean_absolute_difference_in_changes_between_members_as_percent_of_their_mean_size": 12.2}, "PBEsol against r²SCAN+rVV10": {"on_each_member's_sign": {"agree": 6, "disagree": 0}, "on_each_pair's_order": {"agree": 13, "disagree": 0, "too_close_to_tell": 2}, "mean_difference": -0.407, "mean_absolute_difference_as_percent_of_the_mean_size": 19.8, "mean_absolute_difference_in_changes_between_members_as_percent_of_their_mean_size": 30.8}, "LDA against r²SCAN+rVV10": {"on_each_member's_sign": {"agree": 6, "disagree": 0}, "on_each_pair's_order": {"agree": 13, "disagree": 0, "too_close_to_tell": 2}, "mean_difference": -0.162, "mean_absolute_difference_as_percent_of_the_mean_size": 7.8, "mean_absolute_difference_in_changes_between_members_as_percent_of_their_mean_size": 35.5}, "one-shot HSE06 against r²SCAN+rVV10": {"on_each_member's_sign": {"agree": 6, "disagree": 0}, "on_each_pair's_order": {"agree": 13, "disagree": 0, "too_close_to_tell": 2}, "mean_difference": -0.411, "mean_absolute_difference_as_percent_of_the_mean_size": 20.0, "mean_absolute_difference_in_changes_between_members_as_percent_of_their_mean_size": 26.2}}}, {"quantity": "the film's energy over the compound's usual crystal, in meV per cation", "methods_and_checks": ["Single points, in VASP unless another code is named, on r²SCAN+rVV10 structures that the learned potential PET-MAD searched, at 0 K with static nuclei. One-shot HSE06 is HSE06's energy and levels on r²SCAN+rVV10's orbitals, without self-consistency. r²SCAN+rVV10's bare surface energies, as means over Wulff shapes, against 17 measured on oxides, nearly all by calorimetry on powders: 28% off on average (our mark is 25%), and 7 are too large in size; the changes between them are 79% off (mark 50%), and 37 of 49 go the right way. This missed our marks. The measurements disagree too: monoclinic ZrO2 has 3.45 J/m² by its heat of solution (Radha et al., 2009), and 1.93 by that of adsorbing water (Drazin and Castro, 2015). r²SCAN+rVV10's shifts of the outer atoms, against 18 from diffraction on TiO2, Al2O3, MgO and ZnO: 64% off on average (our mark is 40%), and 12 are too large in size; 16 of 18 have the right sign. This missed our marks. A search with twice the effort, from another seed, found a lower form, by over 0.02 J/m², in 0 of 40 bare films that keep their phase. The largest gain was 0.00 J/m², or 0% of their mean surface energy. The records give the forms so found, but a film with no such start may have missed as much."], "members": [{"member": "at -3% biaxial strain", "note": "A film that we count as having left this phase is 0.13 J/m² lower in r²SCAN+rVV10. Any faces with which it leaves its phase are passed over, so its faces needn't be those that it has at other thicknesses.", "r²SCAN+rVV10": 664.9, "r²SCAN": 629.0, "PBEsol": 579.4, "LDA": 594.9, "one-shot HSE06": 598.4}, {"member": "at -1.5% biaxial strain", "note": "A film that we count as having left this phase is 0.16 J/m² lower in r²SCAN+rVV10. Any faces with which it leaves its phase are passed over, so its faces needn't be those that it has at other thicknesses. It was cut through a plane of cations, which left at least one face grooved or stepped, with its outer plane only partly filled. Its layers here are equal groups of cations in order of their heights as cut, and one may span two planes.", "r²SCAN+rVV10": 611.5, "r²SCAN": 562.0, "PBEsol": 512.1, "LDA": 546.6, "one-shot HSE06": 528.2}, {"member": "at its crystal's own lattice", "note": "A film that we count as having left this phase is 0.16 J/m² lower in r²SCAN+rVV10. Any faces with which it leaves its phase are passed over, so its faces needn't be those that it has at other thicknesses. It was cut through a plane of cations, which left at least one face grooved or stepped, with its outer plane only partly filled. Its layers here are equal groups of cations in order of their heights as cut, and one may span two planes.", "r²SCAN+rVV10": 591.0, "r²SCAN": 535.5, "PBEsol": 495.1, "LDA": 548.1, "one-shot HSE06": 507.4}, {"member": "at +1.5% biaxial strain", "note": "A film that we count as having left this phase is 0.17 J/m² lower in r²SCAN+rVV10. Any faces with which it leaves its phase are passed over, so its faces needn't be those that it has at other thicknesses. It was cut through a plane of cations, which left at least one face grooved or stepped, with its outer plane only partly filled. Its layers here are equal groups of cations in order of their heights as cut, and one may span two planes.", "r²SCAN+rVV10": 611.6, "r²SCAN": 550.4, "PBEsol": 517.1, "LDA": 589.2, "one-shot HSE06": 530.6}, {"member": "at +3% biaxial strain", "note": "A film that we count as having left this phase is 0.21 J/m² lower in r²SCAN+rVV10. Any faces with which it leaves its phase are passed over, so its faces needn't be those that it has at other thicknesses. It was cut through a plane of cations, which left at least one face grooved or stepped, with its outer plane only partly filled. Its layers here are equal groups of cations in order of their heights as cut, and one may span two planes.", "r²SCAN+rVV10": 670.1, "r²SCAN": 603.2, "PBEsol": 575.4, "LDA": 666.6, "one-shot HSE06": 590.9}, {"member": "with its lattice free", "note": "It was cut through a plane of cations, which left at least one face grooved or stepped, with its outer plane only partly filled. Its layers here are equal groups of cations in order of their heights as cut, and one may span two planes. It isn't the lowest form, as even at the crystal's own lattice a film that we count as having left this phase lies 0.15 J/m² lower in r²SCAN+rVV10.", "r²SCAN+rVV10": 588.5, "r²SCAN": 533.5, "PBEsol": 493.0, "LDA": 545.9, "one-shot HSE06": 507.5}], "agreement": {"margin": 3.0, "all methods": {"on_each_member's_sign": {"agree": 6, "disagree": 0}, "on_each_pair's_order": {"agree": 10, "disagree": 2, "too_close_to_tell": 3}}, "r²SCAN against r²SCAN+rVV10": {"on_each_member's_sign": {"agree": 6, "disagree": 0}, "on_each_pair's_order": {"agree": 12, "disagree": 1, "too_close_to_tell": 2}, "mean_difference": -54.0, "mean_absolute_difference_as_percent_of_the_mean_size": 8.7, "mean_absolute_difference_in_changes_between_members_as_percent_of_their_mean_size": 30.3}, "PBEsol against r²SCAN+rVV10": {"on_each_member's_sign": {"agree": 6, "disagree": 0}, "on_each_pair's_order": {"agree": 12, "disagree": 1, "too_close_to_tell": 2}, "mean_difference": -94.2, "mean_absolute_difference_as_percent_of_the_mean_size": 15.1, "mean_absolute_difference_in_changes_between_members_as_percent_of_their_mean_size": 11.8}, "LDA against r²SCAN+rVV10": {"on_each_member's_sign": {"agree": 6, "disagree": 0}, "on_each_pair's_order": {"agree": 11, "disagree": 0, "too_close_to_tell": 4}, "mean_difference": -41.0, "mean_absolute_difference_as_percent_of_the_mean_size": 6.6, "mean_absolute_difference_in_changes_between_members_as_percent_of_their_mean_size": 73.1}, "one-shot HSE06 against r²SCAN+rVV10": {"on_each_member's_sign": {"agree": 6, "disagree": 0}, "on_each_pair's_order": {"agree": 12, "disagree": 1, "too_close_to_tell": 2}, "mean_difference": -79.1, "mean_absolute_difference_as_percent_of_the_mean_size": 12.7, "mean_absolute_difference_in_changes_between_members_as_percent_of_their_mean_size": 15.5}}}, {"quantity": "the film's gap, in eV", "methods_and_checks": ["Single points, in VASP unless another code is named, on r²SCAN+rVV10 structures that the learned potential PET-MAD searched, at 0 K with static nuclei. One-shot HSE06 is HSE06's energy and levels on r²SCAN+rVV10's orbitals, without self-consistency. The crystals' ionisation energies in HSE06, one-shot or self-consistent, against 9 from photoemission on oxides and GaN: 7% off on average (our mark is 10%), and 3 are too large in size; the changes between them are 71% off (mark 50%), and 24 of 27 go the right way. This missed our marks. A search with twice the effort, from another seed, found a lower form, by over 0.02 J/m², in 0 of 40 bare films that keep their phase. The largest gain was 0.00 J/m², or 0% of their mean surface energy. The records give the forms so found, but a film with no such start may have missed as much. One-shot gaps are wider than self-consistent ones by 10% in TiO2, 32% in CeO2, and within 5% of them in our other compounds that had both."], "members": [{"member": "at -3% biaxial strain", "note": "A film that we count as having left this phase is 0.13 J/m² lower in r²SCAN+rVV10. Any faces with which it leaves its phase are passed over, so its faces needn't be those that it has at other thicknesses.", "r²SCAN+rVV10": 3.83, "one-shot HSE06": 4.94}, {"member": "at -1.5% biaxial strain", "note": "A film that we count as having left this phase is 0.16 J/m² lower in r²SCAN+rVV10. Any faces with which it leaves its phase are passed over, so its faces needn't be those that it has at other thicknesses. It was cut through a plane of cations, which left at least one face grooved or stepped, with its outer plane only partly filled. Its layers here are equal groups of cations in order of their heights as cut, and one may span two planes.", "r²SCAN+rVV10": 3.92, "one-shot HSE06": 5.1}, {"member": "at its crystal's own lattice", "note": "A film that we count as having left this phase is 0.16 J/m² lower in r²SCAN+rVV10. Any faces with which it leaves its phase are passed over, so its faces needn't be those that it has at other thicknesses. It was cut through a plane of cations, which left at least one face grooved or stepped, with its outer plane only partly filled. Its layers here are equal groups of cations in order of their heights as cut, and one may span two planes.", "r²SCAN+rVV10": 3.87, "one-shot HSE06": 5.05}, {"member": "at +1.5% biaxial strain", "note": "A film that we count as having left this phase is 0.17 J/m² lower in r²SCAN+rVV10. Any faces with which it leaves its phase are passed over, so its faces needn't be those that it has at other thicknesses. It was cut through a plane of cations, which left at least one face grooved or stepped, with its outer plane only partly filled. Its layers here are equal groups of cations in order of their heights as cut, and one may span two planes.", "r²SCAN+rVV10": 3.81, "one-shot HSE06": 5.0}, {"member": "at +3% biaxial strain", "note": "A film that we count as having left this phase is 0.21 J/m² lower in r²SCAN+rVV10. Any faces with which it leaves its phase are passed over, so its faces needn't be those that it has at other thicknesses. It was cut through a plane of cations, which left at least one face grooved or stepped, with its outer plane only partly filled. Its layers here are equal groups of cations in order of their heights as cut, and one may span two planes.", "r²SCAN+rVV10": 3.77, "one-shot HSE06": 4.97}, {"member": "with its lattice free", "note": "It was cut through a plane of cations, which left at least one face grooved or stepped, with its outer plane only partly filled. Its layers here are equal groups of cations in order of their heights as cut, and one may span two planes. It isn't the lowest form, as even at the crystal's own lattice a film that we count as having left this phase lies 0.15 J/m² lower in r²SCAN+rVV10.", "r²SCAN+rVV10": 3.87, "one-shot HSE06": 5.04}], "agreement": {"margin": 0.05, "one-shot HSE06 against r²SCAN+rVV10": {"on_each_member's_sign": {"agree": 6, "disagree": 0}, "on_each_pair's_order": {"agree": 5, "disagree": 0, "too_close_to_tell": 10}, "mean_difference": 1.17, "mean_absolute_difference_as_percent_of_the_mean_size": 30.5, "mean_absolute_difference_in_changes_between_members_as_percent_of_their_mean_size": 52.6}}}, {"quantity": "the crystal's ionisation energy through the film's faces, as their mean, in eV", "methods_and_checks": ["Single points, in VASP unless another code is named, on r²SCAN+rVV10 structures that the learned potential PET-MAD searched, at 0 K with static nuclei. One-shot HSE06 is HSE06's energy and levels on r²SCAN+rVV10's orbitals, without self-consistency. The crystals' ionisation energies in HSE06, one-shot or self-consistent, against 9 from photoemission on oxides and GaN: 7% off on average (our mark is 10%), and 3 are too large in size; the changes between them are 71% off (mark 50%), and 24 of 27 go the right way. This missed our marks. A search with twice the effort, from another seed, found a lower form, by over 0.02 J/m², in 0 of 40 bare films that keep their phase. The largest gain was 0.00 J/m², or 0% of their mean surface energy. The records give the forms so found, but a film with no such start may have missed as much. One-shot gaps are wider than self-consistent ones by 10% in TiO2, 32% in CeO2, and within 5% of them in our other compounds that had both."], "members": [{"member": "at -3% biaxial strain", "note": "A film that we count as having left this phase is 0.13 J/m² lower in r²SCAN+rVV10. Any faces with which it leaves its phase are passed over, so its faces needn't be those that it has at other thicknesses.", "r²SCAN+rVV10": 7.19, "one-shot HSE06": 7.96}, {"member": "at -1.5% biaxial strain", "note": "A film that we count as having left this phase is 0.16 J/m² lower in r²SCAN+rVV10. Any faces with which it leaves its phase are passed over, so its faces needn't be those that it has at other thicknesses. It was cut through a plane of cations, which left at least one face grooved or stepped, with its outer plane only partly filled. Its layers here are equal groups of cations in order of their heights as cut, and one may span two planes.", "r²SCAN+rVV10": 7.67, "one-shot HSE06": 8.44}, {"member": "at its crystal's own lattice", "note": "A film that we count as having left this phase is 0.16 J/m² lower in r²SCAN+rVV10. Any faces with which it leaves its phase are passed over, so its faces needn't be those that it has at other thicknesses. It was cut through a plane of cations, which left at least one face grooved or stepped, with its outer plane only partly filled. Its layers here are equal groups of cations in order of their heights as cut, and one may span two planes.", "r²SCAN+rVV10": 7.77, "one-shot HSE06": 8.53}, {"member": "at +1.5% biaxial strain", "note": "A film that we count as having left this phase is 0.17 J/m² lower in r²SCAN+rVV10. Any faces with which it leaves its phase are passed over, so its faces needn't be those that it has at other thicknesses. It was cut through a plane of cations, which left at least one face grooved or stepped, with its outer plane only partly filled. Its layers here are equal groups of cations in order of their heights as cut, and one may span two planes.", "r²SCAN+rVV10": 7.77, "one-shot HSE06": 8.52}, {"member": "at +3% biaxial strain", "note": "A film that we count as having left this phase is 0.21 J/m² lower in r²SCAN+rVV10. Any faces with which it leaves its phase are passed over, so its faces needn't be those that it has at other thicknesses. It was cut through a plane of cations, which left at least one face grooved or stepped, with its outer plane only partly filled. Its layers here are equal groups of cations in order of their heights as cut, and one may span two planes.", "r²SCAN+rVV10": 7.71, "one-shot HSE06": 8.45}, {"member": "with its lattice free", "note": "It was cut through a plane of cations, which left at least one face grooved or stepped, with its outer plane only partly filled. Its layers here are equal groups of cations in order of their heights as cut, and one may span two planes. It isn't the lowest form, as even at the crystal's own lattice a film that we count as having left this phase lies 0.15 J/m² lower in r²SCAN+rVV10.", "r²SCAN+rVV10": 7.77, "one-shot HSE06": 8.53}], "agreement": {"margin": 0.05, "one-shot HSE06 against r²SCAN+rVV10": {"on_each_member's_sign": {"agree": 6, "disagree": 0}, "on_each_pair's_order": {"agree": 11, "disagree": 0, "too_close_to_tell": 4}, "mean_difference": 0.758, "mean_absolute_difference_as_percent_of_the_mean_size": 9.9, "mean_absolute_difference_in_changes_between_members_as_percent_of_their_mean_size": 6.4}}}, {"quantity": "the mean surface stress, in N/m", "methods_and_checks": ["Single points, in VASP unless another code is named, on r²SCAN+rVV10 structures that the learned potential PET-MAD searched, at 0 K with static nuclei. One-shot HSE06 is HSE06's energy and levels on r²SCAN+rVV10's orbitals, without self-consistency. It hasn't been checked against measurements. A search with twice the effort, from another seed, found a lower form, by over 0.02 J/m², in 0 of 40 bare films that keep their phase. The largest gain was 0.00 J/m², or 0% of their mean surface energy. The records give the forms so found, but a film with no such start may have missed as much."], "members": [{"member": "at -3% biaxial strain", "note": "A film that we count as having left this phase is 0.13 J/m² lower in r²SCAN+rVV10. Any faces with which it leaves its phase are passed over, so its faces needn't be those that it has at other thicknesses.", "r²SCAN+rVV10": 3.59}, {"member": "at -1.5% biaxial strain", "note": "A film that we count as having left this phase is 0.16 J/m² lower in r²SCAN+rVV10. Any faces with which it leaves its phase are passed over, so its faces needn't be those that it has at other thicknesses. It was cut through a plane of cations, which left at least one face grooved or stepped, with its outer plane only partly filled. Its layers here are equal groups of cations in order of their heights as cut, and one may span two planes.", "r²SCAN+rVV10": 0.8}, {"member": "at its crystal's own lattice", "note": "A film that we count as having left this phase is 0.16 J/m² lower in r²SCAN+rVV10. Any faces with which it leaves its phase are passed over, so its faces needn't be those that it has at other thicknesses. It was cut through a plane of cations, which left at least one face grooved or stepped, with its outer plane only partly filled. Its layers here are equal groups of cations in order of their heights as cut, and one may span two planes.", "r²SCAN+rVV10": 0.05}, {"member": "at +1.5% biaxial strain", "note": "A film that we count as having left this phase is 0.17 J/m² lower in r²SCAN+rVV10. Any faces with which it leaves its phase are passed over, so its faces needn't be those that it has at other thicknesses. It was cut through a plane of cations, which left at least one face grooved or stepped, with its outer plane only partly filled. Its layers here are equal groups of cations in order of their heights as cut, and one may span two planes.", "r²SCAN+rVV10": -0.59}, {"member": "at +3% biaxial strain", "note": "A film that we count as having left this phase is 0.21 J/m² lower in r²SCAN+rVV10. Any faces with which it leaves its phase are passed over, so its faces needn't be those that it has at other thicknesses. It was cut through a plane of cations, which left at least one face grooved or stepped, with its outer plane only partly filled. Its layers here are equal groups of cations in order of their heights as cut, and one may span two planes.", "r²SCAN+rVV10": -1.19}]}]}